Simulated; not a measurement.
{"formula": "BaMg2OsH8", "space_group": "P4_2/mmc", "property": "effective masses", "method": {"name": "r²SCAN without spin–orbit coupling or phonons, as the bare bands' conductivity masses, averaged over each edge's carriers at 300 K", "program": "The DFT code and BoltzTraP2 26.3.1"}, "notes": ["A carrier's mass is the harmonic mean over directions.", "The distance to the next band is the least at one k-point, among the states within 0.1 eV of the edge.", "Spin–orbit coupling on its heavy atoms can change the masses markedly.", "Spin–orbit coupling splits a degenerate valence top, and can make the holes' density-of-states mass lighter.", "The remaining notes are on the crystal's structure and ground state.", "The gap in r²SCAN is typically 20 to 30% too narrow, by our tests."], "caution": "Some of these results are doubtful; see the notes after them.", "values": {"electron_mass_mₑ": 0.67, "electron_masses_by_direction_mₑ": {"in the ab plane": 0.52, "along c": 1.7}, "electron_density_of_states_mass_mₑ": 0.77, "effective_density_of_conduction_states_at_300_K_per_cm3": 1.7e+19, "conduction_bottom_at": "M", "distance_to_the_next_conduction_band_eV": 0.25, "hole_mass_mₑ": 3.3, "hole_masses_by_direction_mₑ": {"in the ab plane": 3.1, "along c": 3.6}, "hole_density_of_states_mass_mₑ": 5.3, "effective_density_of_valence_states_at_300_K_per_cm3": 3.1e+20, "valence_top_at": "Z", "distance_to_the_next_valence_band_eV": 0.0}, "structure": {"cell": {"a": 4.964, "c": 10.809}, "sites": [["Ba", "2c", 0, 0.5, 0], ["Mg", "4i", 0, 0.5, 0.3604], ["Os", "2e", 0, 0, 0.25], ["H", "4g", 0, 0, 0.0936], ["H", "4k", 0.2498, 0.5, 0.5], ["H", "8n", 0.2436, 0.2436, 0.25]], "relaxed_in": "r²SCAN", "starting_structure": "a measured one from the Crystallography Open Database"}, "ground_state": {"method": "r²SCAN", "program": "dft", "energy_above_hull_meV_per_atom": 0, "magnetic_order": "none"}, "notes_on_the_results": {"notes": ["Two bands meet at the valence top.", "With spin–orbit coupling the valence top is at A, so the holes' masses may differ from these."], "on_the_method": {"known_error": "We have no test on bands as narrow as its holes', whose masses depend strongly on the functional, and whose real carriers often hop as small polarons."}}, "run_times": {"this_property": ["r²SCAN single point with band energies, 5 runs (24 atoms, 75 k-points): from 6 s (bands at 30 k-points) to 19 s (bands at 320 k-points) on 16 vCPUs (AMD EPYC), summing to 58 s.", "r²SCAN single point with band energies (24 atoms, 75 k-points, bands at 13 k-points): 10 s on 4 vCPUs (AMD EPYC).", "BoltzTraP2, band interpolation and Boltzmann transport (24 atoms, 8 bands, 371 irreducible k-points): 13 s on 4 vCPUs (AMD EPYC).", "Together these used 17 vCPU-minutes."]}}